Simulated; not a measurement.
{"formula": "Ti4In3", "space_group": "P6_3/m", "property": "magnetic ground state among collinear orders", "method": {"name": "r²SCAN", "program": "dft", "known_error": "On metals with no moment on V to Ni or in an f shell in our tests, it told rightly whether a magnet has a net moment or is an antiferromagnet in 4 of 7, gave moments to 7 of 18 that have no magnetic order, and made weak magnets' moments several times too large. Its competing phases and elements may have used any of our builds. Put on one zero, their energies agreed within 0.13 meV per atom in nine of ten, but about one magnetic run in fifty ended in another state."}, "notes": ["The moments are spins alone, and a site's is that within a sphere whose radius is about 0.4 of its atom's shortest bond.", "A label such as Ti1 counts that element's sites, in the structure's order.", "r²SCAN can give a metal moments that are too large, or that the real one lacks, and can choose the wrong order."], "caution": "Some of these results are doubtful; see the notes after them.", "values": {"magnetic_order": "antiferromagnetic", "kind_of_order_is_decided_in_this_method": true, "net_moment_μB_per_formula_unit": 0.0, "site_moments_μB": {"Ti1": [1.04, -1.04], "Ti2": [1.04, -1.04, 0.41, -0.41, 0.32, -0.32]}, "list_of_orders": [{"order": "the ground state's order (spins opposed in 2/3 of the Ti2–Ti2 pairs at 2.90 Å, 2/3 at 2.94 Å and 2/3 of the Ti1–Ti2 pairs at 3.18 Å)", "energy_meV_per_magnetic_atom": -27}, {"order": "spins opposed in none of the Ti2–Ti2 pairs at 2.90 Å, none at 2.94 Å and all of the Ti1–Ti2 pairs at 3.18 Å", "energy_meV_per_magnetic_atom": 0}, {"order": "spins opposed in 1/3 of the Ti2–Ti2 pairs at 2.90 Å, 1/3 at 2.94 Å and 5/6 of the Ti1–Ti2 pairs at 3.18 Å", "energy_meV_per_magnetic_atom": 9.4}, {"order": "spins opposed in all of the Ti2–Ti2 pairs at 2.90 Å, all at 2.94 Å and half of the Ti1–Ti2 pairs at 3.18 Å (0.2 to 0.9 μB on only 3/4 of the Ti)", "energy_meV_per_magnetic_atom": 9.9}]}, "structure": {"cell": {"a": 8.029, "c": 4.823}, "sites": [["Ti", "2c", "1/3", "2/3", 0.25], ["Ti", "6h", 0.0243, 0.2209, 0.25], ["In", "6h", 0.4584, 0.3745, 0.25]], "relaxed_in": "r²SCAN", "starting_structure": "a calculated one from the Open Quantum Materials Database"}, "ground_state": {"method": "r²SCAN", "program": "dft", "energy_above_hull_meV_per_atom": 87}, "notes_on_the_results": {"notes": ["By their coarse meshes of k-points, the list's energies can be several meV off.", "Spins are opposed in all of the Ti1–Ti2 pairs at 3.18 Å and in none of the Ti2–Ti2 pairs at 4.14 Å. The spins form alternating (100) layers, 2.3 Å apart.", "This is the lowest state found from 31 collinear starts. The list's distances and energies, per magnetic atom, are from rougher runs with fewer k-points, on the structure relaxed from parallel spins. With the two compared states relaxed and with the full k-points, this state lies 33 meV per magnetic atom below the state that parallel spins led to. Some spins of a parallel start turned over by themselves, so there is no relaxed parallel state to compare with. The list leaves out further states, from +13.6 up. The atoms that count as magnetic here are half of the Ti.", "In its magnetic order, a distortion strains the crystal by up to 0.7% and shifts atoms by up to 0.05 Å, which is averaged out in the structure that is given."]}}